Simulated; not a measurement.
{"formula": "Mg4Ru", "space_group": "I4/m", "property": "Mössbauer parameters", "of": {"nucleus": "99Ru"}, "method": {"name": "r²SCAN", "program": "dft", "known_error": "In our tests its isomer shifts missed 11 measured ones by 0.06 mm/s on average, of a range of 1.9."}, "notes": ["The parameters are for atoms at rest. Velocities are for the γ ray of 89.4 keV. The coupling is eQVzz, for the excited level's tabulated quadrupole moment Q of +231 mb (Stone, IAEA, INDC(NDS)-0833, 2021).", "The isomer shift is against Ru metal, from the density at the nucleus by a straight line that is fitted to the measured shifts of 11 sites. Four of those are complex ions, which we calculated in salts of our own choice. We haven't compared this nucleus's calculated couplings with measured ones."], "caution": "The crystal's structure or ground state is in some doubt; see the notes after the results.", "values": {"sites": {"Ru": {"isomer_shift_mm_per_s": -0.51, "quadrupole_coupling_mm_per_s": -0.37, "Vzz_1e21_V_per_m2": -4.76, "asymmetry": 0, "Vzz_axis": "along c"}}}, "structure": {"cell": {"a": 7.423, "c": 3.39}, "sites": [["Mg", "8h", 0.2297, 0.4135, 0], ["Ru", "2a", 0, 0, 0]], "relaxed_in": "r²SCAN", "starting_structure": "a calculated one from the Alexandria database"}, "ground_state": {"method": "r²SCAN", "program": "dft", "energy_above_hull_meV_per_atom": 51, "magnetic_order": "none"}, "notes_on_the_results": {"notes": ["By Löwdin's projections, Ru's d orbitals hold 8.27 electrons, and dxy + dx²−y² − (dxz + dyz)/2 − dz² is +0.11, with z along the axis of Vzz. These counts move charge from anions to cations, so they compare only between sites with like neighbours, and to about 0.03 electron. A positive imbalance makes Vzz more positive, but uneven p orbitals, which aren't counted, often outweigh it.", "The remaining notes are on the crystal's structure and ground state.", "The crystal's relaxation moved far from the starting structure."]}, "run_times": {"this_property": ["r²SCAN single point with electric field gradients (5 atoms, 3,993 k-points): 8 s on 16 vCPUs (AMD EPYC).", "r²SCAN single point with electric field gradients (5 atoms, 2,187 k-points): 12 s on 4 vCPUs (AMD EPYC).", "r²SCAN single point (5 atoms, 1,029 k-points): 9 s on 4 vCPUs (AMD EPYC).", "Together these used 3.5 vCPU-minutes."]}}